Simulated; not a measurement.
{"formula": "InGaF6", "space_group": "R-3", "property": "vacancy", "of": {"defect": "In vacancy", "charge": 0}, "method": {"name": "r²SCAN supercell, relaxed in a fixed cell", "program": "dft", "known_error": "In 25 pure metals the vacancy's energy was 0.3 eV from the measured one on average and up to 1.1 eV off, and five vacancies other than O's in compounds with a gap were 0.2 to 1.1 eV too low; no alloy or metallic compound was checked, and of magnetic compounds only two oxides, whose O vacancies were 0.3 and 0.9 eV too high."}, "notes": ["It is in a supercell of 64 atoms that repeats every 10.2 Å.", "In the compound the chemical potential of In is at most its element's, and wherever it is lower, the vacancy costs less by as much.", "Only the neutral defect was calculated, though in a crystal with a gap a charged one may cost less.", "The remaining notes are on the crystal's structure and ground state.", "The gap of a halide in r²SCAN is typically 25 to 35% too narrow, by our tests."], "caution": "Some of these results are doubtful; see the notes after them.", "structure": {"cell": {"a": 5.102, "c": 13.812}, "sites": [["In", "3a", 0, 0, 0], ["Ga", "3b", 0, 0, 0.5], ["F", "18f", 0.0191, 0.3793, 0.246]], "relaxed_in": "r²SCAN", "starting_structure": "a calculated one from the Alexandria database"}, "values": {"formation_energy_with_its_atom_put_in_its_element_eV": 14.79, "the_same_with_no_atom_moved_eV": 15.57, "element_as": "tetragonal In (space group I4/mmm)", "change_of_net_moment_muB": 1.0}, "ground_state": {"method": "r²SCAN", "program": "dft", "energy_above_hull_meV_per_atom": 0, "magnetic_order": "none"}, "notes_on_the_results": {"notes": ["Relaxing moves the nearest atoms: 6 F by between 0.94 Å inwards and 0.30 Å outwards. That counts only the distance from the site, and the whole move is up to 1.38 Å. The distances that shorten by 0.4 Å or more, to under 3.6 Å, are 1 F–F from 2.93 to 1.40 Å, 1 F–Ga from 3.73 to 3.07 Å, 1 F–F from 2.93 to 2.02 Å, 1 F–Ga from 3.73 to 3.19 Å, 1 F–Ga from 3.98 to 3.53 Å, 1 F–F from 3.27 to 2.81 Å and 4 more, which may include new bonds.", "The crystal's gap in r²SCAN is 5.53 eV, and the vacancy leaves 4.0 electrons in it, about 0.7 eV above the valence band, and 8.0 electrons in it, about 1.5 eV above the valence band, and 1.0 empty states in it, about 2.1 eV above the valence band, and 2.0 empty states in it, about 4.3 eV above the valence band. Further filled levels lie up to about 0.2 eV above the valence band.", "Many real oxides, nitrides and halides trap a hole on one or two anions beside a cation's vacancy, and a functional without exact exchange tends to spread it. So such a vacancy's empty levels may lie much deeper in the gap, and nothing here shows that it is a shallow acceptor.", "A learned potential (PET-OMat) gave DFT its first guess. It also pushed the atoms around this vacancy to look for other minima, and the lowest that it reached in that way led DFT to the form that counts. Such a search can miss a still lower one. Three further starting structures for DFT had a new bond between two of the vacancy's anions, or one anion moved into the empty site. Those gave no clearly lower form. Also relaxed: the same site from a starting structure with bonded anions, 0.05 eV higher (its largest move is F's 1.66 Å, its shortest new contact is F–F at 1.40 Å and its highest filled level lies about 1.1 eV above the valence band); the same site from a starting structure with bonded anions, 0.09 eV higher (its largest move is F's 1.68 Å, its shortest new contact is F–F at 1.40 Å and its highest filled level lies about 1.1 eV above the valence band); the same site from its first guess, 0.68 eV higher (its largest move is F's 0.13 Å and its highest filled level lies about 0.9 eV above the valence band)."]}, "run_times": {"this_property": ["The learned potential PET-OMat, relaxations of a supercell with a vacancy (63 atoms, 1 defect position): 74 s on 16 vCPUs (AMD EPYC).", "r²SCAN relaxation in a fixed cell, 11 runs (2×2×2 k-mesh): from 14 s (63 atoms, 6 steps) to 4.7 min (63 atoms, spin-polarised, 16 steps) on 16 vCPUs (Intel Xeon), summing to 15 min.", "r²SCAN single point, 16 runs (63 atoms, spin-polarised): from 18 s (2×2×2 k-mesh) to 2.3 min (25 k-points) on 16 vCPUs (Intel Xeon), summing to 17 min.", "r²SCAN single point, 2 runs (8 atoms): 9 s (4×4×4 k-mesh) and 13 s (200 k-points) on 4 vCPUs (Intel Xeon).", "Together these used 8.7 vCPU-hours.", "Its runs, timed or not, include those on the perfect crystal, but not any shared ones behind its element's energy."]}}